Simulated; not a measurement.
{"formula": "TmPtSb", "space_group": "F-43m", "property": "point defect", "of": {"defect": "Ge on Sb's site"}, "method": {"name": "HSE06 supercell at one k-point, with the atoms held where r²SCAN left them after a search in PBEsol, and corrected for its size", "program": "VASP 6.6.1, with our DFT code for the band gap and the permittivities, and pydefect 0.10.1 for the correction"}, "notes": ["Charges from +1 to −1 were calculated, in a supercell of 48 atoms whose images lie 11.3 Å apart. There, at one mean-value k-point, away from Γ, VASP relaxed eight defect structures with PBEsol, and then, with r²SCAN, the best at each charge that the defect held. A relaxation stops, often at its first step in the second functional, once it is predicted to gain under 4 meV more in the first or 8 meV in the second, and that gain is counted. One that runs out of steps may have up to 50 meV left. The size correction (after Kumagai and Oba) uses a static permittivity of 16.8, from our DFT code's perturbation theory with r²SCAN. That functional gives this crystal a direct gap of only 0.29 eV, so the permittivity is a rough one, from a coarse k-mesh that avoids the points of high symmetry.", "This method can miss carriers that trap themselves on low-spin Co in its oxides, so it may miss one on Pt here, and a shallow level may in truth be deep.", "Only the nearest neighbours are listed, so longer bonds may be left out.", "A shallow level's depth isn't the hybrid's own, since the model takes its mass and permittivity from the study in r²SCAN.", "The remaining notes are on the crystal's structure and ground state.", "Tm is calculated as trivalent, with its 4f electrons held in the core, so their moment and levels are left out. Its PAW file is pslibrary's, regenerated with an added f projector that was set by agreement with VASP.", "Tm's empty 4f level may really lie below the conduction band, and narrow the gap.", "The ground state's band edges weren't searched for again with spin–orbit coupling, so its gap with that may be too wide. The ground state's two gaps alone don't show whether spin–orbit coupling has inverted the bands.", "With spin–orbit coupling a gap in r²SCAN is usually too narrow, unless the bands are inverted, so it needn't be nearer the real one than the gap without.", "The ground state's values with spin–orbit coupling are our DFT code's without it, plus the changes that VASP finds in r²SCAN, since our DFT code can't add it with our PAW files that hold 4f electrons in the core."], "caution": "Some of these results are doubtful; see the notes after them.", "structure": {"cell": {"a": 6.511}, "sites": [["Tm", "4a", 0, 0, 0], ["Pt", "4c", 0.25, 0.25, 0.25], ["Sb", "4b", 0.5, 0.5, 0.5]], "relaxed_in": "r²SCAN", "starting_structure": "a calculated one from the Materials Project"}, "values": {"host_band_gap_eV": 0.61, "stable_charges": [0, -1], "transition_levels": [{"charges": "0/-1", "above_valence_band_eV": 0.01, "below_conduction_band_eV": 0.6, "kind": "shallow acceptor"}]}, "ground_state": {"method": "r²SCAN", "program": "our DFT code", "energy_above_hull_meV_per_atom": 0, "magnetic_order_without_4f_moments": "none"}, "notes_on_the_results": {"notes": ["VASP then ran HSE06 on two of the defect's structures and on the perfect cell, with the atoms held. Those are the states that were stable in r²SCAN or might become so, and the hybrid hasn't tested any other charge. The valence-band top is the perfect cell's highest level, moved by r²SCAN's step from its k-point to the true top, and the gap of 0.6 eV is HSE06's by our DFT code. These values leave out spin–orbit coupling, which narrows the ground state's gap by 0.23 eV. The 4f electrons of Tm are held in the core, so any band edge, level or trapping that they would bring is left out.", "As the Fermi level rises through the gap, the defect's charge goes from 0 to −1. (0/−1) is shallow: no deeper state of its hole was found, and a hydrogen-like model with a calculated band mass of 0.31 free-electron masses binds it by roughly 0.015 eV. No positive state was found to be stable in the gap.", "Counting from the valence-band top, the study from r²SCAN's energies, in the same gap, has (0/−1) shallow, about 0.015 eV from the valence-band top by a hydrogen-like model.", "At a charge of −1, it has 4 Pt at 2.78 Å and 6 Tm at 3.20 Å, where Sb had 4 Pt at 2.82 Å and 6 Tm at 3.26 Å.", "In HSE06 some of the charge is in a band at a charge of 0, so that state is left out.", "These further numbers aren't settled. A state at a charge of 0 isn't counted, since some of the charge is in a band. If it is counted, then by HSE06's own states, at 0 and −1, (0/−1) lies 0.31 eV inside the valence band. The energy of so spread a hole depends on the cell. At its one k-point, the perfect crystal's highest filled level lies 0.60 eV below the valence-band top, and the hole gains up to 0.12 eV by exchange with itself.", "The remaining notes are on the crystal's structure and ground state.", "Without spin–orbit coupling, a narrow gap in r²SCAN of a compound of Sb, Te, Hg or Tl can be too wide as well as too narrow."], "on_the_method": {"known_error": "Only two deep acceptors' levels were checked, which were 0.06 and 0.13 eV deeper than measured."}}, "run_times": {"this_property": ["Our DFT code, r²SCAN single point (3 atoms, 5×5×5 k-mesh): 4 s on 4 vCPUs (AMD EPYC).", "Our DFT code, HSE06 single point (3 atoms, 6×6×6 k-mesh): 12 s on 16 vCPUs (AMD EPYC).", "Our DFT code, HSE06 single point with band energies (3 atoms, 6×6×6 k-mesh, bands at 2 k-points): 25 s on 16 vCPUs (AMD EPYC).", "Our DFT code, r²SCAN single point with band energies (3 atoms, 7×7×7 k-mesh, bands at 4 k-points): 5 s on 4 vCPUs (AMD EPYC).", "Our DFT code, r²SCAN DFPT permittivity and Born charges with their ground state (3 atoms, 5×5×5 k-mesh): 31 s on 4 vCPUs (AMD EPYC).", "Our DFT code, r²SCAN DFPT Γ-point phonons with their ground state (3 atoms, 5×5×5 k-mesh): 48 s on 4 vCPUs (AMD EPYC).", "pydefect, finite-size charge corrections, 8 runs: 2 to 3 s each on 4 vCPUs, summing to 17 s.", "Its runs, timed or not, include those on the perfect crystal, and the semilocal search for the defect's structures."]}}